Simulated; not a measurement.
{"formula": "LaPS", "space_group": "Pnma", "property": "point defect", "of": {"defect": "F on S's site", "site": ["S", "4c", 0.0144, 0.25, 0.311]}, "method": {"name": "r²SCAN supercell at one k-point, searched from several starting structures in PBEsol, corrected for its size, and set against HSE06's band edges", "program": "VASP 6.6.1, with our DFT code for the band edges and the permittivity, and pydefect 0.10.1 for the correction", "known_error": "Twenty donors' levels were 0.15 eV from measured ones on average, but the seven deeper than 0.1 eV were 0.4 off and the worst 1.4; formation energies were 0.5 eV off for Schottky and Frenkel pairs, nearly all in halides, and a like calculation of neutral oxygen vacancies was 0.8 eV off."}, "notes": ["Charges from +1 to −1 were calculated, in a supercell of 96 atoms whose images lie 11.5 Å apart. There, at one mean-value k-point, away from Γ, VASP relaxed twelve defect structures with PBEsol, and then, with r²SCAN, the best at each charge that the defect held. A relaxation stops, often at its first step in the second functional, once it is predicted to gain under 4 meV more in the first or 8 meV in the second, and that gain is counted. One that runs out of steps may have up to 50 meV left. The size correction (after Kumagai and Oba) uses a static permittivity of 16.2 to 17.2 by axis. Of two sites it is on the one that is lowest at a charge of +1, by 0.05 eV in PBEsol. Its other charges were started only there, and on another site its levels may differ.", "Aligned by the mean electrostatic potential, HSE06's valence-band top lies 0.26 eV below r²SCAN's, and its conduction-band bottom 0.01 eV below r²SCAN's, whose gap is 0.49 eV with the supercell's settings. Unless it is said below, a deep level stays put while those edges move, so its depth changes by that edge's shift.", "F₂ is taken as no richer than at 1000 K and 1 bar, and all else is at 0 K.", "Only the nearest neighbours are listed, so longer bonds may be left out."], "caution": "Some of these results are doubtful; see the notes after them.", "values": {"host_band_gap_eV": 0.74, "stable_charges": [1, 0], "further_charges_may_be_stable": true, "transition_levels": [{"charges": "+1/0", "above_valence_band_eV": null, "below_conduction_band_eV": null}], "formation_energy_with_fermi_level_at_valence_band_top_eV": {"+1": 0.05, "0": null}, "formation_energy_with_fermi_level_in_mid_gap_eV": 0.42, "growth_for_these_energies": {"favours_the_defect": "most", "chemical_potentials_from_elements_at_0_K_eV": {"F": -4.86, "S": -2.06}, "in_equilibrium_with": ["solid LaF₃ from the Materials Project", "solid LaP from the Materials Project", "solid LaP₂ from the Materials Project"]}}, "structure": {"cell": {"a": 5.737, "b": 5.636, "c": 17.342}, "sites": [["La", "4c", 0.0163, 0.25, 0.1374], ["La", "4c", 0.483, 0.25, 0.8504], ["P", "8d", 0.1879, 0.0497, 0.503], ["S", "4c", 0.0144, 0.25, 0.311], ["S", "4c", 0.4876, 0.25, 0.6801]], "relaxed_in": "r²SCAN", "starting_structure": "a calculated one from the Materials Project"}, "ground_state": {"method": "r²SCAN", "program": "our DFT code", "energy_above_hull_meV_per_atom": 0, "magnetic_order": "none"}, "notes_on_the_results": {"notes": ["The level (+1/0) isn't settled: at a charge of 0, not every starting structure settled in the search for a distortion that traps its electron. It isn't known whether the defect can turn negative.", "At a charge of +1, it has 3 La at 2.54 to 2.98 Å, where S had 5 La at 2.90 to 3.02 Å (of which 2 La are now 3.45 to 3.49 Å away), and lies 0.5 Å off the site.", "Much of the conduction-band bottom lies on La, whose 4f levels r²SCAN misplaces, so the defect's levels are less sure than usual. At a charge of −1 the extra electrons spread widely from each of the search's usual starting structures that settled in PBEsol, whose conduction band lies too low. So four distorted starting structures were relaxed again at a k-point where that band lies 0.52 eV higher. None gave a settled structure with those electrons localised in the gap. A DX centre isn't ruled out.", "These further numbers aren't settled. With a calculated band mass of 0.36 free-electron masses, a hydrogen-like model would bind the electron at a charge of 0 by roughly 0.017 eV.", "These numbers aren't settled, and are only for information. With the Fermi level at the valence-band top, the formation energy came out at 0.77 eV or less at a charge of 0. A bound isn't a run's energy, but that of the next charge with a weakly bound carrier added.", "The remaining notes are on the crystal's structure and ground state.", "Learned potentials relaxed some other structures of this formula and put them higher, and DFT didn't calculate them, so one may still be lower.", "In r²SCAN, a gap as narrow as this crystal's is often half the real one, or less."]}, "run_times": {"this_property": ["Our DFT code, r²SCAN single point (24 atoms, 18 k-points): 19 s on 4 vCPUs (AMD EPYC).", "Our DFT code, HSE06 single point with band energies (24 atoms, 18 k-points, bands at 5 k-points): 3.4 min on 32 vCPUs (AMD EPYC).", "Our DFT code, r²SCAN single point with band energies (24 atoms, 36 k-points, bands at 4 k-points): 34 s on 4 vCPUs (AMD EPYC).", "Our DFT code, r²SCAN DFPT Γ-point phonons, permittivity and Born charges with their ground state (24 atoms, 50 k-points, further k-points of its own for the field's response): 3.5 min on 16 vCPUs (AMD EPYC).", "pydefect, finite-size charge corrections, 27 runs: 2 to 6 s each on 4 vCPUs, summing to 91 s.", "Its runs, timed or not, include those on the perfect crystal, and any on an element, but not those behind its hull of competing phases."]}}